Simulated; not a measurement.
{"formula": "Rb3LaSm2S6", "space_group": "C2/m", "property": "orbital make-up of the electronic states", "method": {"name": "r²SCAN+rVV10, with Löwdin's projections of the states", "program": "our DFT code", "known_error": "In our tests on 61 crystals, our DFT code and VASP agreed within 0.05 eV on a centre and 1 point on a share nine times in ten, but another choice of orbitals often changes a share by 10 to 60% of itself, and typically moves a centre by 0.1 eV, or by 0.3 for an early metal's d and 0.7 for a metal's p."}, "notes": ["Our DFT code projects the states on free atoms' orbitals, made orthogonal by Löwdin's method, and our own script averages over energy, so counts and shares are approximate.", "A shell's centre is the mean energy of the middle 80% of its filled states, over all its element's atoms, and its marks are the means around their 10% and 90% points. Its count includes its share of the bonds, so a formally empty shell has one too.", "Energies are from the valence-band top, and states are counted down to −12 eV, or −17 for Rb 4p, La 5d, Sm 5d and S 3p. A shell may have gaps between its marks, so its centre is a mean and needn't be a level. Weight in a distant band can pull a mark far out, and the centre too.", "The shares of the highest filled and the lowest empty state are means over any states that are degenerate with them. Those within 0.3 eV can differ, since a flatter band nearby can outweigh that state.", "The rest of the states lies in shells that aren't named, such as most elements' outer s, or in no orbital, as between the atoms. Most metals' empty p shells aren't projected on, so their neighbours' counts and shares take in part of that weight.", "The d shells of La and Sm are wide enough to take in part of the neighbours' states, so their weight in the filled states can be too high.", "The f shell of La is empty in the free atom, so its count is mixed in from other states, and its weight in the filled states depends much on the projection.", "These states are calculated without spin–orbit coupling, which would split Rb 4p.", "The remaining notes are on the crystal's structure and ground state.", "Sm is calculated as trivalent, with its 4f electrons held in the core, so their moment and levels are left out. Its PAW file is pslibrary's, regenerated with an added f projector that was set by agreement with VASP.", "Sm's empty 4f level may really lie below the conduction band, and narrow the gap.", "The gap in r²SCAN+rVV10 is usually too narrow, unless a real 4f level lies inside it."], "structure": {"cell": {"a": 7.252, "b": 12.56, "c": 7.991, "beta": 107.62}, "sites": [["Rb", "2a", 0, 0, 0], ["Rb", "4g", 0, 0.3343, 0], ["La", "2d", 0, 0.5, 0.5], ["Sm", "4h", 0, 0.1667, 0.5], ["S", "4i", 0.2255, 0, 0.6986], ["S", "8j", 0.2367, 0.3296, 0.6987]], "relaxed_in": "r²SCAN+rVV10", "starting_structure": "a calculated one from the Alexandria database"}, "values": {"filled_shells": {"Rb 4p": {"electrons_per_atom": 6.0, "centre_eV": -9.9, "lower_mark_eV": -10.5, "upper_mark_eV": -9.7}, "La 5d": {"electrons_per_atom": 1.7, "centre_eV": null, "lower_mark_eV": null, "upper_mark_eV": -0.9}, "La 4f": {"electrons_per_atom": 0.2, "centre_eV": -0.69, "lower_mark_eV": -3.8, "upper_mark_eV": -0.2}, "Sm 5d": {"electrons_per_atom": 1.8, "centre_eV": null, "lower_mark_eV": null, "upper_mark_eV": -0.9}, "S 3p": {"electrons_per_atom": 4.9, "centre_eV": -1.15, "lower_mark_eV": -2.1, "upper_mark_eV": -0.3}}, "shares_within_0.3_eV_of_the_valence_band_top_percent": {"S 3p": 93, "La 4f": 2, "Sm 5d": 1, "La 5d": 1, "the rest": 3}, "shares_within_0.3_eV_of_the_conduction_band_bottom_percent": {"Sm 5d": 47, "La 5d": 24, "S 3p": 8, "La 4f": 1, "the rest": 19}, "shares_of_the_highest_filled_state_percent": {"S 3p": 95, "La 4f": 3, "the rest": 2}, "shares_of_the_lowest_empty_state_percent": {"Sm 5d": 48, "La 5d": 25, "S 3p": 7, "the rest": 21}}, "ground_state": {"method": "r²SCAN+rVV10", "program": "our DFT code", "energy_above_hull_meV_per_atom": 2, "magnetic_order_without_4f_moments": "none"}, "notes_on_the_results": {"notes": ["Part of La 5d lies far down, among the s bands, which pull its lower mark down to −10.9 eV, and can pull its centre too, which comes out at −2.55 eV, so neither is given as a value.", "Part of Sm 5d lies far down, among the s bands, which pull its lower mark down to −10.8 eV, and can pull its centre too, which comes out at −2.46 eV, so neither is given as a value.", "The highest energy at which Rb 4p holds most of the states is −9.38 eV, and the next band begins 6.75 eV above that."]}, "run_times": {"this_property": ["Our DFT code, r²SCAN+rVV10 single point with density of states (12 atoms, 4×4×4 k-mesh, 648-point k-mesh for the density of states): 62 s on 16 vCPUs (Intel Xeon)."]}}